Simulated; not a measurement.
{"formula": "HfVPd14", "space_group": "P4/mmm", "property": "plasma frequency and Fermi velocity", "method": {"name": "r²SCAN", "program": "The DFT code and BoltzTraP2 26.3.1", "known_error": "In our tests on 28 metals, its plasma frequencies missed the measured ones by 13% in the median and were mostly too high, most of all in the magnets Fe and FeSn, at 1.7 and 2.6 times the measured."}, "notes": ["BoltzTraP2 interpolated the bands from 3672 irreducible k-points. The sums over the Fermi surface are at 300 K, without spin–orbit coupling. The plasma frequency is Drude's, unscreened. All electrons are taken to have one mean free path λ, which isn't calculated. Correlations that make electrons heavier are left out.", "These are the figures of the magnetic order that is given, and can change much with that order.", "The remaining notes are on the crystal's structure and ground state.", "r²SCAN can give a metal moments that are too large, or that the real one lacks, and can choose the wrong order."], "values": {"plasma_frequency_eV": 3.81, "rms_fermi_velocity_1e5_m_per_s": 2.84, "resistivity_times_mean_free_path_1e-16_ohm_m2": 11.5, "lowest_plasma_frequency_eV": 3.32, "highest_plasma_frequency_eV": 4.03, "resistivity_times_mean_free_path_along_best_axis_1e-16_ohm_m2": 10.4, "resistivity_times_mean_free_path_along_worst_axis_1e-16_ohm_m2": 14.4, "spin_polarisation_of_current_percent": 1}, "structure": {"cell": {"a": 5.54, "c": 7.86}, "sites": [["Hf", "1a", 0, 0, 0], ["V", "1c", 0.5, 0.5, 0], ["Pd", "1b", 0, 0, 0.5], ["Pd", "1d", 0.5, 0.5, 0.5], ["Pd", "2e", 0, 0.5, 0.5], ["Pd", "2f", 0, 0.5, 0], ["Pd", "8r", 0.2524, 0.2524, 0.2447]], "relaxed_in": "r²SCAN", "starting_structure": "a calculated one from the Alexandria database"}, "ground_state": {"method": "r²SCAN", "program": "dft", "energy_above_hull_meV_per_atom": 29, "magnetic_order": "ferromagnetic"}, "notes_on_the_results": {"notes": ["The plasma frequency is 4.03 eV in the ab plane and 3.32 along c, with a root mean square of 3.81.", "The resistivity times λ is 10.4 × 10⁻¹⁶ Ω m² in the ab plane and 14.4 along c, with a harmonic mean of 11.5.", "The mean plasma frequency is 2.71 eV for the majority spin and 2.67 eV for the minority spin, which add in squares. In these sums the two spins have 0.58 and 0.46 states per eV and atom, with root-mean-square velocities of 2.71 and 2.99 × 10⁵ m/s. With one relaxation time, the current's spin polarisation is 1%, in favour of the majority spin."]}, "run_times": {"this_property": ["r²SCAN single point with band energies, 36 runs (16 atoms, 864 k-points, spin-polarised): from 41 s to 3.3 min (both of those: bands at 160 k-points) on 16 vCPUs, summing to 56 min.", "BoltzTraP2, band interpolation and Boltzmann transport, 5 runs (16 atoms, 30 bands): from 5 s (40 irreducible k-points) to 22 s (1,404 irreducible k-points) on 4 vCPUs (AMD EPYC), summing to 48 s.", "BoltzTraP2, band interpolation and Boltzmann transport (16 atoms, 30 bands, 3,672 irreducible k-points): 86 s on 32 vCPUs (Intel Xeon).", "Together these used 16 vCPU-hours."]}}